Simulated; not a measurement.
{"formula": "CuNiIO6", "space_group": "P4_2nm", "property": "electric field gradients and quadrupole couplings", "method": {"name": "r²SCAN", "program": "our DFT code", "known_error": "In our tests on 74 crystals, none a known magnet or with a U, 83 quadrupole couplings lay typically 10% from the measured ones, but small ones can be far off, and in four salts with nearly degenerate d orbitals Fe's Mössbauer splittings were mostly 1.6 to 3 times too large."}, "notes": ["The gradients are for atoms at rest. Vzz is the tensor's principal value of largest size. A coupling is the size of eQVzz/h, for the isotope's tabulated quadrupole moment Q (Stone, IAEA, INDC(NDS)-0833, 2021). A site's number counts its element's sites in the structure's order.", "Spin–orbit coupling is left out, which can move the gradients at and beside I. In our tests it moved some heavy elements' by next to nothing, and Bi's in Bi₂Se₃ by over half.", "The gradient at Ni is less sure than the known error says. In our repeats of gradients over 0.3 × 10²¹ V/m² that passed our other checks, our DFT code's and VASP's sizes differed by over a quarter at 17 of 48 sites of Ni and 12 of 44 of Ir, against 4% of all others.", "The gradients are those of the magnetic state, whose order, uneven filling of the orbitals or slight distortion can give a site a gradient or an asymmetry that the structure's symmetry forbids. Where it makes a site's atoms differ, the largest is given. An NQR line leaves out the hyperfine field of that order, which would split it.", "The remaining notes are on the crystal's structure and ground state.", "r²SCAN binds monovalent Cu in oxides too weakly against divalent Cu and the metal, by about 0.1 eV for each Cu atom in our test against measurement. So it makes Cu₂O unstable against CuO and Cu, though the real one is stable.", "Without a U, r²SCAN can turn an insulating oxide or halide with moments into a metal.", "r²SCAN can give a metal moments that are too large, or that the real one lacks, and can choose the wrong order."], "caution": "Some of these results are doubtful; see the notes after them.", "values": {"sites": {"Cu": {"Vzz_1e21_V_per_m2": 1.07, "asymmetry": 0.07, "Vzz_axis": "at right angles to c (towards a neighbouring O)", "isotope": "63Cu", "quadrupole_coupling_size_MHz": 5.69, "highest_NQR_line_MHz": 2.85}, "Ni": {"Vzz_1e21_V_per_m2": 0.62, "asymmetry": 0.37, "isotope": "61Ni", "quadrupole_coupling_size_MHz": 2.44, "highest_NQR_line_MHz": 1.25}, "I": {"Vzz_1e21_V_per_m2": -2.73, "asymmetry": 0.13, "isotope": "127I", "quadrupole_coupling_size_MHz": 45.4, "highest_NQR_line_MHz": 13.6}, "O1": {"Vzz_1e21_V_per_m2": -15.2, "asymmetry": 0.77, "isotope": "17O", "quadrupole_coupling_size_MHz": 9.4, "highest_NQR_line_MHz": 2.58}, "O2": {"Vzz_1e21_V_per_m2": -15.4, "asymmetry": 0.84, "isotope": "17O", "quadrupole_coupling_size_MHz": 9.5, "highest_NQR_line_MHz": 2.58}, "O3": {"Vzz_1e21_V_per_m2": 15.2, "asymmetry": 0.87, "isotope": "17O", "quadrupole_coupling_size_MHz": 9.4, "highest_NQR_line_MHz": 2.54}}}, "structure": {"cell": {"a": 4.543, "c": 8.988}, "sites": [["Cu", "2a", 0, 0, 0], ["Ni", "2a", 0, 0, 0.3314], ["I", "2a", 0, 0, 0.6654], ["O", "4c", 0.1921, 0.1921, 0.8267], ["O", "4c", 0.1922, 0.1922, 0.5037], ["O", "4c", 0.2036, 0.2036, 0.1655]], "relaxed_in": "r²SCAN", "starting_structure": "a calculated one from the Alexandria database"}, "ground_state": {"method": "r²SCAN", "program": "our DFT code", "energy_above_hull_meV_per_atom": 4, "magnetic_order": "ferrimagnetic"}, "notes_on_the_results": {"notes": ["Among the atoms of Cu, Vzz lies along 2 different directions.", "By Löwdin's projections, Cu's d orbitals hold 9.05 electrons, and dxy + dx²−y² − (dxz + dyz)/2 − dz² is +0.04, with z along the axis of Vzz. These counts move charge from anions to cations, so they compare only between sites with like neighbours, and to about 0.03 electron. A positive imbalance makes Vzz more positive, but uneven p orbitals, which aren't counted, often outweigh it.", "At Ni, I, O1, O2 and O3, a coarser mesh of k-points may change the gradient by up to a quarter, or by 0.04 × 10²¹ V/m² where it is small.", "Where the asymmetry is near 1, Vzz's sign and axis say little."]}, "run_times": {"this_property": ["Our DFT code, r²SCAN single point with electric field gradients, 2 runs (18 atoms, spin-polarised): 51 s (486 k-points) and 2.1 min (980 k-points) on 16 vCPUs (Intel Xeon).", "Our DFT code, r²SCAN single point (18 atoms, 486 k-points, spin-polarised): 2.4 min on 16 vCPUs (Intel Xeon).", "Together these used 86 vCPU-minutes."]}}